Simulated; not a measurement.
{"formula": "Ag2In2TeS3", "space_group": "C2", "property": "surface energy and band edges", "of": {"face": "(1 1 0)", "terminations": ["Ag, with S at 0.59 Å beneath it as cut", "Te, with In at 0.81 Å beneath it as cut"]}, "method": {"name": "r²SCAN+rVV10 on a slab", "program": "dft"}, "notes": ["The cut breaks 5.0 Ag–Te (2.79 Å), 2.5 Ag–S (2.54 Å) and 2.5 In–S (2.50 Å) bonds per nm², for the two new faces together.", "The slab's two sides differ, so its energy and stress are their means, and any pair of numbers is in the order of the terminations.", "The slab is bare and stoichiometric. A learned potential (PET-OMat) chose its cut.", "The values leave out spin–orbit coupling.", "The remaining notes are on the crystal's structure and ground state.", "r²SCAN+rVV10 puts Cu's and Ag's filled d levels too high, so such a compound's gap is typically 0.6 to 1.1 eV too narrow, and can close."], "caution": "Some of these results are doubtful; see the notes after them.", "values": {"mean_surface_energy_J_per_m2": null, "ionisation_energy_eV": null, "electron_affinity_eV": null}, "structure": {"cell": {"a": 13.012, "b": 5.93, "c": 6.091, "beta": 116.75}, "sites": [["Ag", "4c", 0.1423, 0, 0.8636], ["In", "4c", 0.1276, 0.4635, 0.3885], ["Te", "2a", 0, 0.7439, 0], ["S", "2b", 0, 0.2295, 0.5], ["S", "4c", 0.2488, 0.2185, 0.2667]], "relaxed_in": "r²SCAN+rVV10", "starting_structure": "a calculated one, made by putting other elements into a structure from the Materials Project or the Crystallography Open Database and relaxing it with the learned potential PET-OMat", "slab": {"atoms": 32, "thickness_A": 21.1, "surface_cell": {"a": 6.09, "b": 7.15, "gamma": 114.2}}}, "ground_state": {"method": "r²SCAN+rVV10", "program": "dft", "energy_above_hull_meV_per_atom": 43, "magnetic_order": "none"}, "notes_on_the_results": {"notes": ["As cut, the slab has an electric field inside, from a polar cut or from charge that passes between its sides, and it wasn't relaxed. Another termination of this face needn't have one. Such a field tilts a slab's levels, and makes its energy depend on its thickness. So its figures are unreliable, and none is given as a value."], "on_the_method": {"known_error": "None applies, since it gives no value."}}, "run_times": {"this_property": ["The learned potential PET-OMat, first guess at the structure, which DFT may not use (8 atoms): 15 s on 4 vCPUs (Intel Xeon).", "The learned potential PET-OMat, screening and relaxations of candidate slabs, 4 runs (at most 128 atoms): from 37 s (1 face) to 6.4 min (15 faces) on 16 vCPUs, summing to 9.0 min.", "r²SCAN+rVV10 single point, 10 runs (cell with vacuum): from 8 s (24 atoms, 9 k-points) to 55 s (32 atoms, 20 k-points) on 16 vCPUs, summing to 5.0 min.", "r²SCAN+rVV10 single point, 6 runs: from 13 s (8 atoms, 140 k-points) to 2.3 min (24 atoms, 20 k-points, cell with vacuum) on 4 vCPUs, summing to 4.9 min.", "r²SCAN+rVV10 relaxation in a fixed cell (24 atoms, 16 k-points, cell with vacuum, 6 steps): 1.9 min on 4 vCPUs (Intel Xeon Platinum 8488C).", "r²SCAN+rVV10 relaxation in a fixed cell, 2 runs (32 atoms, 16 k-points, cell with vacuum, 6 steps): 40 to 75 s each on 16 vCPUs.", "r²SCAN+rVV10 relaxation in a fixed cell (24 atoms, 16 k-points, cell with vacuum, 6 steps): 5 s on one H100 GPU.", "r²SCAN+rVV10 single point with band energies, 2 runs (32 atoms, 20 k-points, bands at 29 k-points, cell with vacuum): 48 to 83 s each on 16 vCPUs.", "r²SCAN+rVV10 single point with band energies, 2 runs (8 atoms, bands at 1 k-point): 8 s (75 k-points) and 11 s (5×5×5 k-mesh) on 4 vCPUs (AMD EPYC).", "HSE06 single point with band energies (8 atoms, 75 k-points, bands at 2 k-points): 16 s on 16 vCPUs (AMD EPYC).", "HSE06 single point, 2 runs (24 atoms, 9 k-points, cell with vacuum): 52 to 53 s each on 16 vCPUs (AMD EPYC).", "Together these used 5.8 vCPU-hours and 5 s of an H100.", "These runs were for 6 cuts of its faces together."]}}